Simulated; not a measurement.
{"formula": "CuAlSe2", "space_group": "P-4m2", "property": "shifts of the vibrations at Γ with pressure", "method": {"name": "harmonic modes at Γ, from force constants by displacements in r²SCAN+rVV10, in cells with 2% less and more volume, with the shape and atoms relaxed", "program": "The DFT code, with our own scripts for the modes and their slopes", "known_error": "In our tests on 14 insulators without moments, half of 62 measured slopes, all under 10 cm⁻¹ per GPa, were met within 0.4, and nine in ten within 1.1."}, "notes": ["A Grüneisen parameter is −d ln ν/d ln V, and a slope is that times the frequency over the bulk modulus, both at zero pressure and 0 K.", "Under 50 cm⁻¹ neither a Grüneisen parameter nor a slope counts as a value, since a small error in the forces can change them much.", "In our tests, two codes' Grüneisen parameters differed by up to 0.15 for lines above 170 cm⁻¹, and mostly by up to 0.4 for those from 90 to 150, and none under 90 was compared. For a line near 90 cm⁻¹ that pressure softens fast, they were −5.9 and −4.4.", "Polar modes are taken at their transverse frequencies.", "The remaining notes are on the crystal's structure and ground state.", "r²SCAN+rVV10 puts Cu's and Ag's filled d levels too high, so such a compound's gap is typically 0.6 to 1.1 eV too narrow, and can close."], "structure": {"cell": {"a": 3.868, "c": 5.691}, "sites": [["Cu", "1a", 0, 0, 0], ["Al", "1b", 0.5, 0.5, 0], ["Se", "2g", 0, 0.5, 0.2667]], "relaxed_in": "r²SCAN+rVV10", "starting_structure": "a calculated one from the Alexandria database"}, "values": {"highest_mode_slope_cm-1_per_GPa": 1.9, "highest_mode_gruneisen_parameter": 0.12, "least_gruneisen_parameter_of_modes_from_50_cm-1": 0.12, "modes": [{"frequency_cm-1": 50, "symmetry": "E", "allowed_in": "Raman and infrared", "gruneisen_parameter": null, "slope_cm-1_per_GPa": null, "kinetic_energy_and_motion": "Se 61%, Cu 33%"}, {"frequency_cm-1": 150, "symmetry": "B2", "allowed_in": "Raman and infrared", "gruneisen_parameter": 0.5, "slope_cm-1_per_GPa": 3.0, "kinetic_energy_and_motion": "Cu 73%, Se 16%; stretches Cu–Se"}, {"frequency_cm-1": 168, "symmetry": "E", "allowed_in": "Raman and infrared", "gruneisen_parameter": 0.5, "slope_cm-1_per_GPa": 3.9, "kinetic_energy_and_motion": "Se 58%, Cu 40%; stretches Cu–Se"}, {"frequency_cm-1": 205, "symmetry": "A1", "allowed_in": "Raman", "gruneisen_parameter": 0.5, "slope_cm-1_per_GPa": 4.4, "kinetic_energy_and_motion": "Se 100%"}, {"frequency_cm-1": 295, "symmetry": "E", "allowed_in": "Raman and infrared", "gruneisen_parameter": 0.45, "slope_cm-1_per_GPa": 5.7, "kinetic_energy_and_motion": "Al 81%, Se 17%; stretches Al–Se"}, {"frequency_cm-1": 377, "symmetry": "B2", "allowed_in": "Raman and infrared", "gruneisen_parameter": 0.12, "slope_cm-1_per_GPa": 1.9, "kinetic_energy_and_motion": "Al 78%, Se 20%; stretches Al–Se"}], "bulk_modulus_GPa": 23, "percent_change_of_axes_for_1_percent_of_volume": {"a": 0.08, "c": 0.84}}, "measured": ["Measured on CuAlSe2 (chalcopyrite, I-42d): bulk modulus 84 GPa."], "ground_state": {"method": "r²SCAN+rVV10", "program": "dft", "energy_above_hull_meV_per_atom": 100, "magnetic_order": "none"}, "notes_on_the_results": {"notes": ["A separate calculation of its harmonic spectrum, by frozen waves, found no imaginary mode at its own wavevectors.", "The remaining notes are on the crystal's structure and ground state.", "The crystal lies 100 meV per atom above another structure of this formula, a measured one (COD 1542202) in space group I-42d."]}, "run_times": {"this_property": ["r²SCAN+rVV10 relaxation in a fixed cell, 5 runs (4 atoms, 490 k-points): from 12 s (1 step) to 24 s (3 steps) on 4 vCPUs (AMD EPYC), summing to 85 s.", "r²SCAN+rVV10 finite-difference Γ-point phonons with their ground state, 3 runs (4 atoms, 245 k-points): 12 to 30 s each on 16 vCPUs, summing to 71 s.", "Together these used 25 vCPU-minutes."]}}